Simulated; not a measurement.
{"formula": "Mg2HgCdS4", "space_group": "I-42m", "property": "piezoelectric response", "method": {"name": "r²SCAN, from the Berry phases and stresses of strained cells, the Born charges and the vibrations at Γ, at 0 K", "program": "dft", "known_error": "In our tests of r²SCAN on three crystals like wurtzite, d₃₃ was 2 to 20% from the measured one, and a soft crystal's coefficients, or those whose electrons' and atoms' parts largely cancel, can be much further off."}, "notes": ["The coefficients are the independent ones of one domain, in Voigt's notation, with x along a and y in the plane of a and b. e is for a held strain, and d for a free crystal.", "The values leave out spin–orbit coupling.", "The remaining notes are on the crystal's structure and ground state.", "The gap in r²SCAN is typically 20 to 30% too narrow, by our tests."], "structure": {"cell": {"a": 5.799, "c": 11.475}, "sites": [["Mg", "4d", 0, 0.5, 0.25], ["Hg", "2a", 0, 0, 0], ["Cd", "2b", 0, 0, 0.5], ["S", "8i", 0.2479, 0.2479, 0.3673]], "relaxed_in": "r²SCAN", "starting_structure": "a calculated one from the Alexandria database"}, "values": {"largest_longitudinal_e_C_per_m2": 0.41, "largest_longitudinal_d_pC_per_N": 7.6, "largest_shear_d_pC_per_N": 13.3, "size_of_hydrostatic_d_pC_per_N": 0.0, "largest_longitudinal_g_mV_m_per_N": 86.6, "largest_thickness_coupling_k2_percent": 2.1, "largest_shear_thickness_coupling_k2_percent": 5.4, "largest_clamped_film_e31f_C_per_m2": 0.39, "largest_harvesting_figure_GPa": 1.8, "e_C_per_m2": {"e14": -0.35, "e36": -0.36}, "d_pC_per_N": {"d14": -13.0, "d36": -13.3}, "elastic_constants_GPa": {"C11": 74.5, "C12": 53.5, "C13": 52.7, "C33": 70.0, "C44": 26.9, "C66": 27.3}}, "ground_state": {"method": "r²SCAN", "program": "dft", "energy_above_hull_meV_per_atom": 27, "magnetic_order": "none"}, "notes_on_the_results": {"notes": ["The longitudinal e is largest in size along (x, y, z) = (0.58, 0.58, 0.58), at −0.41 C/m². Of that, +0.66 comes from the electrons with the atoms held, and −1.07 from the atoms' shifts.", "A plate's most nearly longitudinal thickness vibration has a coupling k² of up to 2.1%, with the plate's normal along (x, y, z) = (0.57, 0.57, 0.59). Along it, the static permittivity with the cell held is 9.3, and the stiffness against stretching is 96 GPa. A shear thickness vibration's k² is up to 5.4%, with the normal along (x, y, z) = (0.70, 0.00, 0.72). Its motion is along (x, y, z) = (0.00, 1.00, 0.00), with an e of 0.36 C/m² in size and a stiffness at zero field of 27.1 GPa. The static permittivity along that normal is 9.2.", "In a film that its substrate holds in the plane, the transverse coefficient e₃₁,f, which is the charge on its faces for a stretch in the plane, is up to 0.39 C/m² in size, with the film's normal along (x, y, z) = (0.58, 0.58, 0.58). With that normal, e₃₁,f is +0.39 C/m² for a stretch along (x, y, z) = (0.71, −0.71, 0.00), against +0.38 for one across that. Of the +0.39, −0.62 comes from the electrons with the atoms held, and +1.01 from the atoms' shifts. The harvesting figure e₃₁,f²/ε is up to 1.8 GPa, with the normal along (x, y, z) = (0.58, 0.58, 0.58), where the film's relative permittivity is 9.5.", "In size, the largest longitudinal d is 7.6 pC/N, along (x, y, z) = (0.58, 0.58, 0.58). The largest voltage coefficient g of a plate with electrodes on its faces, which is d over the free crystal's permittivity, both along its normal, is 86.6 mV m/N, along (x, y, z) = (0.57, 0.57, 0.59). The largest shear coefficient of any cut is 13.3 pC/N in size, with the field along c, and the shear in the plane normal to the field. The crystal isn't polar, so an equal pressure on all sides gives no polarisation."]}, "run_times": {"this_property": ["r²SCAN DFPT Γ-point phonons, permittivity and Born charges with their ground state (8 atoms, 75 k-points, 75-point k-mesh for the density and further k-points of its own for the field's response): 22 s on 16 vCPUs (AMD EPYC).", "r²SCAN single point with Berry-phase polarisation, 5 runs (8 atoms, 5×5×5 k-mesh): 18 to 29 s each on 4 vCPUs (AMD EPYC), summing to 2.0 min.", "Together these used 14 vCPU-minutes."]}}